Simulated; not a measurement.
{"formula": "ErVO4", "space_group": "I4_1/amd", "property": "relaxed structure and ground state", "method": {"name": "vdW-DF3-opt2", "program": "VASP 6.6.1", "in_general": "The crystal is relaxed with density functional theory in VASP, a plane-wave PAW code, using vdW-DF3-opt2, a nonlocal van der Waals functional, with spin. DFT starts from a learned potential's guess (PET-MAD or PET-OMat) where that lies near the starting structure, and from the starting structure too where the guess goes far. A few collinear magnetic orders are tried wherever a moment survives, and the relaxation keeps the starting symmetry unless such an order lowers it. All this is at 0 K, for perfectly ordered crystals, without zero-point energy, spin–orbit coupling or a Hubbard U. VASP gives the energies, forces and stresses, and our own optimiser moves the atoms and the cell, with the stress corrected for the finite cutoff.", "caveats": ["Holding 4f in the core can leave false steps in formation energy against La and Lu, which keep it in the valence. We haven't measured them in vdW-DF3-opt2. A frozen 4f shell overstates the lanthanides' contraction. In our r²SCAN tests against measured cells, insulators' volumes were typically 2% too large with Pr or Nd and 1 to 2% too small with Dy to Tm, against 0.5% too large with Y, La or Lu.", "Our PAW files hold the 4f electrons of Er in the core, as those of a trivalent ion, so its 4f moments and levels are left out unless a method treats that shell by name."]}, "notes": ["Er is calculated as trivalent, with its 4f electrons held in the core, so their moment and levels are left out.", "Holding 4f in the core can leave false steps in formation energy against La and Lu, which keep it in the valence. We haven't measured them in vdW-DF3-opt2. A frozen 4f shell overstates the lanthanides' contraction. In our r²SCAN tests against measured cells, insulators' volumes were typically 2% too large with Pr or Nd and 1 to 2% too small with Dy to Tm, against 0.5% too large with Y, La or Lu."], "values": {"volume_Å3_per_atom": 13.01, "density_g_per_cm3": 6.0, "formation_energy_eV_per_atom": -3.241, "band_gap_eV": 2.87, "least_direct_gap_eV": 2.87, "magnetic_order_without_4f_moments": "none"}, "structure": {"origin_choice": 2, "cell": {"a": 7.073, "c": 6.24}, "sites": [["Er", "4a", 0, 0.75, 0.125], ["V", "4b", 0, 0.25, 0.375], ["O", "16h", 0, 0.064, 0.1992]], "relaxed_in": "vdW-DF3-opt2", "starting_structure": "a measured one from the Crystallography Open Database", "before_relaxation": {"space_group": "I4_1/amd", "origin_choice": 2, "cell": {"a": 7.098, "c": 6.272}, "sites": [["Er", "4a", 0, 0.75, 0.125], ["V", "4b", 0, 0.25, 0.375], ["O", "16h", 0, 0.063, 0.2]]}}, "measured": ["Measured at an unlisted temperature: a = 7.098 Å and c = 6.272 Å (Baglio and Sovers, Journal of Solid State Chemistry 3, 458, 1971; COD 1527109). The relaxed volume is 1.2% smaller. In the measured cell, the relaxed fractional coordinates put every atom within 0.01 Å of its measured place."], "notes_on_the_results": {"notes": ["Relaxed ErVO₄: space group I4_1/amd, 12 atoms in the primitive cell, 13.01 Å³ per atom, 6.00 g/cm³", "Neighbours: Er has 8 O (4 at 2.27 and 4 at 2.41 Å) [distorted ErO₈ triangular dodecahedron]. V has 4 O at 1.71 Å [VO₄ tetrahedron, angles 100 to 114°]. O has 1 V at 1.71 Å and 2 Er at 2.27 and 2.41 Å. The shortest Er–V distance is 3.12 Å, Er–Er 3.87 Å and V–V 3.87 Å.", "Formation energy: −3.241 eV per atom, from hcp Er (space group P6_3/mmc), bcc V (space group Im-3m) and O₂ molecules.", "Magnetism: no moments survive from a start with parallel spins. Er's 4f moment is left out, since its 4f electrons are held in the core.", "Band gap (vdW-DF3-opt2): 2.87 eV, direct, at Γ."]}, "run_times": {"this_calculation": ["The learned potential PET-OMat, first guess at the structure, which DFT may not use (12 atoms): 9 s on 4 vCPUs (AMD EPYC).", "VASP, vdW-DF3-opt2 single point, 2 runs (12 atoms): 41 s (3×3×3 k-mesh, spin-polarised, light settings) and 86 s (5×5×5 k-mesh) on 16 vCPUs (AMD EPYC).", "The learned potential PET-OMat, finite-difference Hessian to precondition DFT's relaxation (12 atoms): 12 s on 4 vCPUs (AMD EPYC).", "VASP, vdW-DF3-opt2 relaxation (12 atoms, 3×3×3 k-mesh, 3 steps): 90 s on 16 vCPUs (AMD EPYC).", "VASP, vdW-DF3-opt2 single point with band energies (12 atoms, 4×4×4 k-mesh, bands at 79 k-points): 2.5 min on 16 vCPUs (AMD EPYC).", "Together these used 98 vCPU-minutes."]}}